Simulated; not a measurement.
{"formula": "CaAu9Bi2", "space_group": "R-3m", "property": "plasma frequency and Fermi velocity", "method": {"name": "r²SCAN", "program": "The DFT code and BoltzTraP2 26.3.1", "known_error": "In our tests on 28 metals, its plasma frequencies missed the measured ones by 13% in the median and were mostly too high, most of all in the magnets Fe and FeSn, at 1.7 and 2.6 times the measured."}, "notes": ["BoltzTraP2 interpolated the bands from 663 irreducible k-points. The sums over the Fermi surface are at 300 K, without spin–orbit coupling. The plasma frequency is Drude's, unscreened. All electrons are taken to have one mean free path λ, which isn't calculated. Correlations that make electrons heavier are left out."], "values": {"plasma_frequency_eV": 3.99, "rms_fermi_velocity_1e5_m_per_s": 5.98, "resistivity_times_mean_free_path_1e-16_ohm_m2": 19.5, "lowest_plasma_frequency_eV": 3.95, "highest_plasma_frequency_eV": 4.07, "resistivity_times_mean_free_path_along_best_axis_1e-16_ohm_m2": 19.1, "resistivity_times_mean_free_path_along_worst_axis_1e-16_ohm_m2": 19.7}, "structure": {"cell": {"a": 5.613, "c": 27.903}, "sites": [["Ca", "3a", 0, 0, 0], ["Au", "3b", 0, 0, 0.5], ["Au", "6c", 0, 0, 0.3333], ["Au", "18h", 0.1657, 0.8343, 0.2508], ["Bi", "6c", 0, 0, 0.148]], "relaxed_in": "r²SCAN", "starting_structure": "a calculated one from the Alexandria database"}, "ground_state": {"method": "r²SCAN", "program": "dft", "energy_above_hull_meV_per_atom": 35, "magnetic_order": "none"}, "notes_on_the_results": {"notes": ["The plasma frequency is 3.95 eV in the ab plane and 4.07 along c, with a root mean square of 3.99. On their own k-mesh, these sums have 0.36 states per eV and atom at the Fermi level.", "The resistivity times λ is 19.7 × 10⁻¹⁶ Ω m² in the ab plane and 19.1 along c, with a harmonic mean of 19.5."]}, "run_times": {"this_property": ["r²SCAN single point with band energies (12 atoms, 196 k-points, bands at 42 k-points): 21 s on 4 vCPUs (Intel Xeon).", "r²SCAN single point with band energies, 6 runs (12 atoms, 196 k-points): from 22 s (bands at 98 k-points) to 62 s (bands at 320 k-points) on 16 vCPUs (Intel Xeon), summing to 4.0 min.", "BoltzTraP2, band interpolation and Boltzmann transport, 4 runs (12 atoms, 4 bands): from 4 s (42 irreducible k-points) to 10 s (663 irreducible k-points) on 4 vCPUs (Intel Xeon), summing to 28 s.", "Together these used 66 vCPU-minutes."]}}